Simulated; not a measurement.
{"formula": "Ti5NbC3", "space_group": "C2/m", "property": "relaxed structure and formation energy", "method": {"name": "r²SCAN", "program": "dft", "known_error": "On alloys and other crystals with few anions or none in our tests, it missed measured formation enthalpies by 0.05 eV per atom and volumes by 1.5% on average. Its competing phases and elements may have used any of our builds. Put on one zero, their energies agreed within 0.13 meV per atom in nine of ten, but about one magnetic run in fifty ended in another state."}, "notes": ["A learned potential took the relaxation's first steps, and DFT finished it. No distortion of lower symmetry was looked for, except any that an order of spins or orbitals brings, so the crystal may be unstable against one.", "The hull is built from a list of measured and predicted phases of these elements, in the same method. Most of those were relaxed by a learned potential and then loosely by DFT, which in a few left the potential's cell as it was.", "In our tests the cohesive energies of 22 transition metals missed by 0.4 eV per atom on average, and a compound carries its elements' errors in proportion.", "The states at the Fermi level are averaged over about 0.1 eV.", "A label such as Ti1 counts that element's sites, in the structure's order.", "The formation energy is relative to ω-Ti (lower in r²SCAN than its usual form), bcc Nb and graphite.", "Our list of phases has no other structure of this formula, so none was compared."], "structure": {"cell": {"a": 9.531, "b": 7.106, "c": 7.824, "beta": 115.09}, "sites": [["Ti", "4g", 0, 0.2995, 0], ["Ti", "4i", 0.2334, 0, 0.0295], ["Ti", "4i", 0.4316, 0, 0.6338], ["Ti", "8j", 0.1684, 0.2018, 0.6699], ["Nb", "4i", 0.0995, 0, 0.3012], ["C", "2a", 0, 0, 0], ["C", "2c", 0, 0, 0.5], ["C", "4i", 0.3341, 0, 0.8346], ["C", "4i", 0.3377, 0, 0.3319]], "relaxed_in": "r²SCAN", "before_relaxation": {"source": "a calculated one from the Alexandria database", "space_group": "C2/m", "cell": {"a": 9.566, "b": 7.121, "c": 7.856, "beta": 115.16}, "sites": [["Ti", "4g", 0, 0.2994, 0], ["Ti", "4i", 0.2339, 0, 0.0296], ["Ti", "4i", 0.4316, 0, 0.634], ["Ti", "8j", 0.1683, 0.202, 0.6696], ["Nb", "4i", 0.1, 0, 0.3018], ["C", "2a", 0, 0, 0], ["C", "2c", 0, 0, 0.5], ["C", "4i", 0.3339, 0, 0.8344], ["C", "4i", 0.3382, 0, 0.332]]}}, "values": {"formation_energy_eV_per_atom": -0.71, "energy_above_hull_meV_per_atom": 42, "cohesive_energy_eV_per_atom": 6.57, "band_gap_eV": 0.0, "states_at_fermi_level_per_eV_per_atom": 0.56, "unenhanced_sommerfeld_coefficient_mJ_per_K2_per_mol_of_atoms": 1.32, "density_g_per_cm3": 5.1, "volume_Å3_per_atom": 13.33, "magnetic_order": "none", "dimensions_of_bonding": 3, "is_polar": false, "nearest_neighbours_Å": {"Ti–C": 2.1, "Nb–C": 2.14}, "neighbours": {"Ti1 and Ti2": "3 C at 2.11 to 2.14 Å, 9 Ti at 2.85 to 3.16 Å and 2 Nb at 2.91 to 3.13 Å", "Ti3": "3 C (1 at 2.10 and 2 at 2.14 Å), 10 Ti at 2.90 to 3.16 Å and 1 Nb at 3.13 Å", "Ti4": "3 C (2 at 2.12 and 1 at 2.14 Å), 8 Ti at 2.87 to 3.18 Å and 3 Nb (1 at 3.00, 1 at 3.02 and 1 at 3.03 Å)", "Nb": "3 C (2 at 2.14 and 1 at 2.18 Å) and 11 Ti at 2.91 to 3.13 Å", "C1 and C2": "4 Ti at 2.13 to 2.14 Å and 2 Nb at 2.14 Å", "C3": "6 Ti (2 at 2.11, 3 at 2.12 and 1 at 2.14 Å) [CTi₆ octahedron, angles 85 to 95°]", "C4": "5 Ti (1 at 2.10, 2 at 2.12 and 2 at 2.14 Å) and 1 Nb at 2.18 Å [CTi₅Nb octahedron, angles 85 to 96°]"}, "lowest_mixture_of_other_formulas": [{"formula": "Ti3C2", "space_group": "Fddd", "share_of_atoms": 0.833, "formation_energy_eV_per_atom": -0.903, "structure_is_from": "Alexandria"}, {"formula": "Nb", "share_of_atoms": 0.111}, {"formula": "Ti", "share_of_atoms": 0.056}], "energy_above_that_mixture_meV_per_atom": 42}, "notes_on_the_results": {"notes": ["Through their 3 C, Ti1 and Ti3 each share an edge with 1 Ti, and corners with 11 Ti (Ti–C–Ti 90 to 180°) and 2 Nb. Through its 3 C, Ti2 shares an edge with 1 Nb, and corners with 12 Ti (Ti–C–Ti 89 to 180°) and 1 Nb. Through its 3 C, Ti4 shares an edge with 1 Ti, and corners with 10 Ti (Ti–C–Ti 89 to 180°) and 3 Nb. Through its 3 C, Nb shares an edge with 1 Ti, and corners with 11 Ti and 2 Nb (Nb–C–Nb 180°).", "The relaxed crystal is itself among the listed phases, one from Alexandria.", "No lower state came from starting with parallel or opposed spins."]}, "run_times": {"relaxation_and_ground_state": ["The learned potential PET-MAD, first guess at the structure, which DFT may not use (18 atoms): 9 s on 4 vCPUs (Intel Xeon).", "r²SCAN single point, 14 runs (18 atoms): from 12 s (144 k-points, light settings) to 2.8 min (144 k-points, spin-polarised, light settings) on 4 vCPUs, summing to 9.0 min.", "r²SCAN relaxation (18 atoms, 189 k-points, 5 steps): 4 s on one H100 GPU.", "r²SCAN single point with band energies (18 atoms, 192 k-points, bands at 257 k-points): 70 s on 4 vCPUs (Intel Xeon Platinum 8488C).", "Together these used 41 vCPU-minutes and 4 s of an H100."]}}